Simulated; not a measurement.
{"formula": "CoZn13", "space_group": "C2/m", "property": "Bader charges", "method": {"name": "r²SCAN, with Bader's analysis of the density", "program": "our DFT code", "known_error": "In our tests on over 100 crystals, our DFT code's and VASP's mean charges of an element differed by 0.01 e in the median, and by about 0.3 e at most, in perchlorates, where our DFT code's match a calculation with all the electrons."}, "notes": ["Sites are numbered by element in the order of the structure's list, and are given only where an element's atoms differ by 0.05 e or more.", "A Bader charge is not an oxidation state: in a salt it's usually smaller, and in an alloy it also counts how the atoms share the space.", "Our own script averages the atoms' charges, and gives any maximum of the density on a bond between two like atoms of a non-metal or metalloid to those atoms.", "Electrons between the atoms, as in an electride, count as an atom's unless the density has a maximum there."], "values": {"mean_charges_e": {"Co": -0.4, "Zn": 0.03}, "charges_of_unlike_sites_e": {"Zn1": 0.02, "Zn2": 0.07, "Zn3": -0.14, "Zn4": 0.09, "Zn5": 0.04}, "mean_basin_volumes_Å3": {"Co": 12.4, "Zn": 13.9}}, "structure": {"cell": {"a": 10.587, "b": 7.459, "c": 4.985, "beta": 100.81}, "sites": [["Co", "2a", 0, 0, 0], ["Zn", "2c", 0, 0, 0.5], ["Zn", "4i", 0.2219, 0, 0.8695], ["Zn", "4i", 0.3867, 0, 0.5662], ["Zn", "8j", 0.0765, 0.2928, 0.8162], ["Zn", "8j", 0.1766, 0.1798, 0.2995]], "relaxed_in": "r²SCAN", "starting_structure": "a measured one from the Crystallography Open Database"}, "ground_state": {"method": "r²SCAN", "program": "our DFT code", "energy_above_hull_meV_per_atom": 0, "magnetic_order": "none"}, "run_times": {"this_property": ["Our DFT code, r²SCAN single point with Bader charges (14 atoms, 480 k-points): 25 s on 16 vCPUs (AMD EPYC)."]}}